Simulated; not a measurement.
{"subject": "Segregation of Si in place of Ti to the coherent interface of C54 TiSi2(001) with O-terminated α-quartz SiO2(0001)", "series": ["Guests in place of Ti at the coherent interface of C54 TiSi2(001) with O-terminated α-quartz SiO2(0001), in which the guest changes", "Si in place of Ti at the interfaces of TiSi2 (C54), in which the other material or the faces that meet changes"], "method": "Plane-wave PAW r²SCAN, at a cutoff of 540 eV, with no spin–orbit coupling, zero-point energy or entropy. The periodic cell has 108 sites and one guest for every 0.59 nm² of the interface, 8.2 Å from its images. Its size is fixed, and its second interface, whose atoms are held, is 12.8 Å away across the TiSi2. The learned potential PET-MAD proposed forms at the interface from 38 starts. r²SCAN relaxed 7 of those forms, mostly the likeliest to be lowest. The perfect crystal, in a cell of 96 sites, was searched likewise. A guest beside a vacancy wasn't tried, and a large one may lie lower there. Nor was it tried on the sites of the SiO2 or inside that, where it may lie lower. Relaxations ran to 0.015 eV/Å, looser than the program's default, on 6 k-points with a Gaussian smearing of 0.25 eV. Each energy is a single point on 41 k-points, at a smearing of 0.15 eV, with a search for lower electronic states, extrapolated to no smearing. In those the program solves a few k-points and interpolates to the rest, which isn't its default, and the search's trials take a coarser mesh. The other cells' meshes are about as dense. The other methods are such single points on r²SCAN's lowest structures, scaled to their own volume of TiSi2: PBEsol (510 eV, lengths × 0.996) and RPBE (510 eV, lengths × 1.0114). Neighbours are an element's atoms up to 1.25 times as far as its nearest. A Bader charge is left out where the program warned that the basins are ill-defined. A segregation energy is a form's energy less that of the guest's lowest form in the perfect crystal, so a negative one means that the interface binds it. Whether the guest would dissolve or precipitate isn't tested.", "known_errors": "In our tests on 6 cases at interfaces, twice the area moved the lowest segregation energy by 0.04 eV on average (8% of the mean size, and at most 0.11 eV), and the change in the work of separation by 0.07 eV on average (8% of the mean size, and at most 0.18 eV). Harder searches on other potentials found a form over 0.05 eV lower, in the bulk or at the interface, in none of 20 random cases, and on the faces in 4 of 20. None of those tests had a compound wire or SiO2. ", "lab_check": "Too few measurements could be compared to pass or fail our segregation energies at interfaces. Against the only one, a loosely measured enthalpy at Al's interface with Al₂O₃, r²SCAN bound the guest too weakly, by 57% of the measured size.", "clean_interface": {"method": "r²SCAN", "surface_cells_of_wire_and_partner": [1, 1], "angle_between_their_shortest_lattice_vectors_deg": 0.1, "wire_strain_percent": 0, "partner_principal_strains_percent": [-2.9, -3.4], "wire_thickness_A": 12.8, "partner_thickness_A": 11.4, "wire_atoms_in_a_full_layer": 9, "wire_atoms_added_at_the_interface": -6, "wires_outer_layers": [{"atoms": 3, "spacing_from_the_partners_first_layer_A": 0.36}, {"atoms": 9, "spacing_from_the_partners_first_layer_A": 2.23}], "pairs_across_the_interface": {"Si-O": {"shortest_A": 1.65, "within_2.12_A": {"pairs_per_nm2": 6.8, "mean_A": 1.7}}, "Si-Si": {"shortest_A": 2.88}, "Ti-O": {"shortest_A": 1.94, "within_2.71_A": {"pairs_per_nm2": 11.9, "mean_A": 2.22}}, "Ti-Si": {"shortest_A": 2.91, "within_3.25_A": {"pairs_per_nm2": 3.4, "mean_A": 3.07}}}, "work_of_separation_J_m2": 6.42, "parted_face": "The faces keep the interface's own arrangement or number of atoms, so they aren't both perfect.", "work_of_adhesion_against_a_perfect_face_J_m2": 6.09, "work_of_parting_one_layer_within_the_wire_J_m2": 3.26, "bonds_that_the_partners_bare_face_formed_A": {"O-O": [1.61, 1.61, 1.61]}, "found_by": "learned potentials' searches over translations and the number of the wire's formula units, with the lowest forms relaxed in r²SCAN. The orientation and termination were chosen, and the interface was kept sharp."}, "in_the_perfect_crystal": [{"form": "in place of Ti", "r²SCAN": {"site_without_the_guest": {"neighbours": "10 Si at a mean 2.67 Å and 4 Ti at a mean 3.19 Å", "Voronoi_volume_A3": 14.0}, "guest_off_that_site_A": 0.54, "guest_to_neighbours_A": {"Si": [2.46, 2.49, 2.5, 2.65, 2.67, 2.7, 2.74], "Ti": [2.82, 2.85]}, "guest_Voronoi_volume_A3": 14.7, "largest_move_of_the_host_A": 0.26, "guest_Bader_charge_e": -0.05}}], "at_the_interface": [{"form": "off its site, 0.3 Å from the plane, towards the SiO2, with one Ti site (the tightest) left empty 1.9 Å away", "such_places_per_nm2": 1.7, "r²SCAN": {"site_without_the_guest": {"neighbours": "2 O at a mean 1.97 Å and 4 Si at a mean 2.66 Å", "Voronoi_volume_A3": 11.9}, "guest_off_that_site_A": 1.91, "guest_to_neighbours_A": {"O": [1.64, 1.71], "Si": [2.26, 2.26]}, "guest_Voronoi_volume_A3": 12.2, "largest_move_of_the_host_A": 0.64, "segregation_energy_eV": -3.47}}, {"form": "in place of Ti, 1.4 Å from the plane (the roomiest site)", "such_places_per_nm2": 1.7, "r²SCAN": {"site_without_the_guest": {"neighbours": "1 O at a mean 2.34 Å, 9 Si at a mean 2.74 Å and 3 Ti at a mean 3.15 Å", "Voronoi_volume_A3": 14.7}, "guest_off_that_site_A": 0.47, "guest_to_neighbours_A": {"Si": [2.33, 2.44, 2.7, 2.8], "Ti": [2.82, 2.96, 3.02], "O": [3.0]}, "guest_Voronoi_volume_A3": 15.9, "largest_move_of_the_host_A": 0.3, "guest_Bader_charge_e": -0.22, "segregation_energy_eV": -2.23}}, {"form": "off its site, on the plane, with one Ti site left empty 2.6 Å away", "such_places_per_nm2": 1.7, "r²SCAN": {"site_without_the_guest": {"neighbours": "1 O at a mean 2.18 Å and 9 Si at a mean 2.68 Å", "Voronoi_volume_A3": 14.0}, "guest_off_that_site_A": 2.63, "guest_to_neighbours_A": {"Si": [2.23, 2.28, 2.29], "O": [2.8, 3.04, 3.11, 3.21, 3.26, 3.43], "Ti": [2.9]}, "guest_Voronoi_volume_A3": 17.9, "largest_move_of_the_host_A": 0.64, "segregation_energy_eV": -1.47}}], "lowest_form": {"segregation_energy_eV": {"r²SCAN": -3.47, "PBEsol": -2.99, "RPBE": -3.21}, "agreement": "The methods agree on the sign. In r²SCAN, PBEsol and RPBE the interface binds the guest. They span 0.48 eV, or 14% of the largest."}, "cohesion": {"method": "The cell is parted between its two materials by 13 Å of vacuum, with a dipole correction, and relaxed. The change in the work of separation is the guest's energy on the faces less that in its lowest form at the interface (Rice and Wang's measure), so a positive one strengthens it and a negative one embrittles it. This is ideal brittle parting, with no plasticity, and it matters only as far as the guest gathers there. r²SCAN relaxed 5 of the potential's forms on the faces. The two materials stay joined at the cell's second interface.", "lab_check": "This sort missed its lab check, of the sign of a guest's effect on adhesion. With the guest in the lowest form that counted on either face, r²SCAN (in some cases r²SCAN+rVV10) had the right sign in 12 of 13 cases where it lowers a measured adhesion, and in 6 of 11 where it raises one (3 of 11 before we found values on oxides' faces unsound, and stopped counting them). With the guest kept on the wire's face those were 9 of 13 and 9 of 11. Most of the measurements are loose, and a bare face can be far more reactive than a real one.", "doubts": ["The bare oxygen-rich face is far more reactive than a real one, and the lowest way of pairing its oxygens wasn't searched for.", "Some of these results are doubtful; see the notes after them."], "with_the_guest_on_the_face_of_the_wire": {"form": "in place of Ti, 0.2 Å beneath the outermost plane of the face of TiSi2", "r²SCAN": {"site_without_the_guest": {"neighbours": "4 Si at a mean 2.59 Å and 1 Ti at a mean 2.61 Å"}, "guest_off_that_site_A": 0.72, "guest_to_neighbours_A": {"Si": [2.34, 2.34, 2.48], "Ti": [2.76, 2.94]}, "largest_move_of_the_host_A": 0.51, "guest_Bader_charge_e": -0.12, "change_in_work_function_eV": 1.05, "segregation_energy_eV": -4.98}, "change_in_work_of_separation_eV_per_guest": {"r²SCAN": -1.52, "PBEsol": -1.68, "RPBE": -1.41}, "at_this_coverage": {"r²SCAN": {"J_m2": -0.41, "percent_of_the_clean_work": -6.4}}, "agreement": "The methods agree on the sign. In r²SCAN, PBEsol and RPBE it lowers the work of this parting, which may not be the easiest. They span 0.27 eV, or 16% of the largest."}, "with_the_guest_on_the_face_of_the_other_material": "No value is given. That parting may be the easier one.", "notes_on_the_results": {"doubts": ["In r²SCAN, on the faces, the cell without the guest is magnetic, which may be an artefact.", "The clean TiSi2 parts more easily within itself, so this isn't where the joint would break, and its own atoms may also gain by staying on the other face.", "So its faces are metastable, and the value of a guest that disturbs them is unsure by up to about 1.6 eV."]}}, "structure": {"about": "The lowest form at the interface, relaxed in r²SCAN, in Å, from the guest outwards. The interface is normal to z.", "cell": [[7.115, 4.132, 0.0], [-7.158, 4.132, 0.0], [-1.769, 0.437, 24.259]], "atoms": "Si 0.00 0.00 0.00; O 0.65 -0.50 1.42; O -0.89 1.35 0.54; Si 1.32 0.57 -1.74; Si -1.13 -1.04 -1.66; Ti -1.10 1.85 -1.66; Si 1.35 -1.87 1.91; Ti 1.30 -2.28 -1.66; Si -1.05 2.26 1.91; O 1.51 -2.78 0.54; O 0.40 2.50 2.54; O -1.95 -1.64 2.54; Si 1.23 3.10 -1.67; Si -3.44 0.57 -1.74; O -1.98 1.56 3.02; O 0.43 -2.57 3.03; Si 0.10 1.17 -3.82; Si 0.08 -1.58 -3.80; Si 3.62 -1.03 -1.67; O 3.86 1.35 0.55; O 2.81 -1.64 2.55; Si -3.41 -1.88 1.91; O 0.77 0.47 4.26; Si 1.34 1.86 3.70; O -4.11 -0.50 1.43; O 2.78 1.56 3.03; Ti 3.66 1.85 -1.66; Ti -2.28 -0.21 -3.82; Si -1.01 -2.27 3.70; Ti 2.47 -0.21 -3.82; Si 4.75 0.00 0.00; Si -4.76 0.00 0.00; Si -2.32 2.55 -3.80; Si 2.44 2.55 -3.80; O -0.95 -1.27 4.96; Si -3.41 1.86 3.70; Ti 0.07 3.92 -3.82; Si -0.05 -0.07 5.55; O 5.40 -0.51 1.42; O -3.98 0.46 4.26; O 1.40 2.87 4.96; Ti 0.07 -0.23 -5.95; Si -4.66 1.17 -3.82; Si 4.86 1.17 -3.82; Si 6.07 0.57 -1.74; O -0.98 1.07 6.19; O 3.81 -1.27 4.96; Si 0.03 2.51 -5.95; Si -2.27 1.18 -5.95; Si 2.48 1.18 -5.96; Si -2.33 -1.62 -5.95; Si 2.43 -1.62 -5.95; Si 0.13 -2.95 -5.96; O 0.99 -0.56 6.68; O 5.54 0.46 4.25; Si 4.72 -0.07 5.54; O 3.79 1.07 6.18; Si -4.80 -0.07 5.55; Ti -4.68 -0.23 -5.95; Ti 4.83 -0.23 -5.95; O -3.78 -0.57 6.68; O -1.40 3.57 6.67; Si -0.88 2.20 7.35; Si 1.52 -1.92 7.35; Si -1.17 0.42 -8.09; Si 1.29 -0.94 -8.08; O -1.73 -1.73 7.87; O 0.63 2.38 7.87; Si -3.24 -1.94 7.34; Ti 1.24 1.82 -8.08; Ti -1.12 -2.32 -8.08; O -5.73 1.07 6.20; O 3.02 -1.72 7.88; Si -3.46 -0.94 -8.08; Si 3.59 0.42 -8.09; O 0.64 -2.32 8.64; Si 1.23 -3.71 -8.09; O -1.76 1.82 8.64; Ti 3.64 -2.32 -8.08; O 3.01 1.78 8.63; Si -0.88 -2.19 9.16; Si 1.49 1.91 9.16; O 1.02 0.55 9.85; Si -3.27 1.95 9.17; Si 6.05 -0.94 -8.08; Si 1.24 0.38 -10.18; Si -1.14 -0.93 -10.22; O -1.00 -1.05 10.34; Ti -1.14 1.81 -10.26; O -3.73 0.58 9.85; O -1.33 -3.56 9.85; Ti 1.26 -2.33 -10.27; Si -3.52 0.38 -10.18; Si 1.22 3.20 -10.22; O 1.39 3.06 10.33; Si 3.62 -0.93 -10.22; Ti 3.61 1.81 -10.26; O 3.77 -1.04 10.35; Ti 0.67 0.05 11.63; Si 6.00 0.38 -10.18; Si -1.78 -1.13 11.85; Si 0.59 3.00 11.84; Si -1.53 1.48 12.04; Si 2.98 -1.13 11.86; Ti -4.08 0.06 11.63; Si 0.87 -2.66 12.04; Si 3.23 1.48 12.05; Ti 5.43 0.05 11.63"}, "run_times": ["relaxations with the learned potential PET-MAD, which propose the guest's sites, 3 runs (96 to 108 atoms): 74 to 377 s each on 16 vCPUs (AMD EPYC).", "r²SCAN relaxation, 24 runs (96 to 108 atoms): 93 to 2,713 s each on 8 vCPUs (AMD EPYC, Intel Xeon).", "r²SCAN single point, with a search for lower electronic states, in the DFT code, 6 runs (96 to 108 atoms): 337 to 735 s each on 8 vCPUs (AMD EPYC).", "PBEsol stresses of the perfect crystal, for its lattice, in the DFT code (6 atoms): 76 s on 16 vCPUs (AMD EPYC).", "PBEsol single point, with a search for lower electronic states, in the DFT code, 5 runs (96 to 108 atoms): 206 to 485 s each on 8 vCPUs (AMD EPYC, Intel Xeon).", "RPBE stresses of the perfect crystal, for its lattice, in the DFT code (6 atoms): 59 s on 16 vCPUs (AMD EPYC).", "RPBE single point, with a search for lower electronic states, in the DFT code, 4 runs (96 to 108 atoms): 172 to 325 s each on 8 vCPUs (AMD EPYC, Intel Xeon).", "r²SCAN single point, with a search for lower electronic states, in the DFT code, 4 runs (108 atoms): 32 to 97 s each on one H200.", "PBEsol single point, with a search for lower electronic states, in the DFT code, in which at least one calculation stopped for want of memory (108 atoms): 1,068 s on 8 vCPUs (Intel Xeon).", "PBEsol single point, with a search for lower electronic states, in the DFT code, 3 runs (108 atoms): 22 to 64 s each on one H200.", "RPBE single point, with a search for lower electronic states, in the DFT code, in which at least one calculation stopped for want of memory, 2 runs (108 atoms): 376 to 529 s each on 8 vCPUs (AMD EPYC, Intel Xeon).", "RPBE single point, with a search for lower electronic states, in the DFT code, 4 runs (108 atoms): 21 to 50 s each on one H200."]}